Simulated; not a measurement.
{"series": "Core levels after adsorption of the fluorocarbons on hydroxylated monoclinic HfO₂(-111), with 2.3 terminal OH and 2.3 bridging OH per nm²", "what_changes": "the carbon frame", "about": "These values are gathered from the members' own records, and the series may have further members that aren't given here. A pair of members is compared in the methods that have both. The methods disagree on it if two put it in opposite orders, each by more than any stated margin, and it's otherwise too close to tell if one is within that margin. Signs are counted likewise. A percentage is null where the mean size is within the margin. Agreement between methods doesn't show that they're right.", "quantities": [{"quantity": "F 1s binding energy from the clean face's vacuum level, in eV", "methods_and_checks": ["Plane-wave PAW DFT in VASP 6.6.1, as the difference of total energies with and without a core hole, corrected on a surface for the hole's periodic images. Each functional takes the same structure, which r²SCAN+rVV10 in our DFT code relaxed, mostly from a learned potential's proposal. Each element's binding energies are tied to one measured line, so the functionals' agreement on their size shows little, and it's their changes between members that test them. The runs have a frozen core, and on our test molecules r²SCAN's 2p shifts of Al, Si, P and S were on average 6 to 7% larger than all-electron PySCF's, by up to 0.6 eV, and some metals' were off by as large a share or more. A small shift whose initial- and final-state parts nearly cancel can be off by a larger one. A member with unlike atoms of an element gives the sort that its note names. Unless the quantity names an element, that atom can be of another element from one member to the next, as the one that binds comes first. Outside metals each face has its own zero, its vacuum level, so a change of binding energy between faces includes that of their potentials, and spectra wouldn't show it as it stands. Members can differ in their site and coverage, and their own records have the known errors."], "members": [{"member": "CF4", "note": "1s of F in CF4, bonded to C, and to Hf of the surface; its sort is unchecked against measurements", "r²SCAN": 694.43, "HSE06": 694.45, "PBEsol": 694.26}, {"member": "C4F6", "note": "1s of F in C4F6, bonded to C, and to Hf of the surface; its sort is unchecked against measurements", "r²SCAN": 693.54, "HSE06": 693.55, "PBEsol": 693.45}, {"member": "C4F8", "note": "1s of F in C4F8, bonded to C, and to Hf of the surface; its sort is unchecked against measurements", "r²SCAN": 694.07, "HSE06": 694.11, "PBEsol": 693.93}], "agreement": {"margin": 0.1, "all methods": {"on_each_member's_sign": {"agree": 3, "disagree": 0}, "on_each_pair's_order": {"agree": 3, "disagree": 0}}, "HSE06 against r²SCAN": {"on_each_member's_sign": {"agree": 3, "disagree": 0}, "on_each_pair's_order": {"agree": 3, "disagree": 0}, "mean_difference": 0.0233, "mean_absolute_difference_as_percent_of_the_mean_size": 0.0, "mean_absolute_difference_in_changes_between_members_as_percent_of_their_mean_size": 3.4}, "PBEsol against r²SCAN": {"on_each_member's_sign": {"agree": 3, "disagree": 0}, "on_each_pair's_order": {"agree": 3, "disagree": 0}, "mean_difference": -0.133, "mean_absolute_difference_as_percent_of_the_mean_size": 0.0, "mean_absolute_difference_in_changes_between_members_as_percent_of_their_mean_size": 9.0}}}, {"quantity": "shift of the named atom's line from the free molecule's, in eV", "methods_and_checks": ["Plane-wave PAW DFT in VASP 6.6.1, as the difference of total energies with and without a core hole, corrected on a surface for the hole's periodic images. Each functional takes the same structure, which r²SCAN+rVV10 in our DFT code relaxed, mostly from a learned potential's proposal. Each element's binding energies are tied to one measured line, so the functionals' agreement on their size shows little, and it's their changes between members that test them. The runs have a frozen core, and on our test molecules r²SCAN's 2p shifts of Al, Si, P and S were on average 6 to 7% larger than all-electron PySCF's, by up to 0.6 eV, and some metals' were off by as large a share or more. A small shift whose initial- and final-state parts nearly cancel can be off by a larger one. A member with unlike atoms of an element gives the sort that its note names. Unless the quantity names an element, that atom can be of another element from one member to the next, as the one that binds comes first. Outside metals each face has its own zero, its vacuum level, so a change of binding energy between faces includes that of their potentials, and spectra wouldn't show it as it stands. Members can differ in their site and coverage, and their own records have the known errors."], "members": [{"member": "CF4", "note": "1s of F in CF4, bonded to C, and to Hf of the surface; counted from free CF4's F bonded to C; its sort is unchecked against measurements", "r²SCAN": -0.96, "HSE06": -0.97, "PBEsol": -1.07}, {"member": "C4F6", "note": "1s of F in C4F6, bonded to C, and to Hf of the surface; counted from free C4F6's F bonded to C (the one at 694.79 eV in r²SCAN, 1.31 Å from its heavy neighbour); its sort is unchecked against measurements", "r²SCAN": -1.25, "HSE06": -1.29, "PBEsol": -1.33}, {"member": "C4F8", "note": "1s of F in C4F8, bonded to C, and to Hf of the surface; counted from free C4F8's F bonded to C; its sort is unchecked against measurements", "r²SCAN": -0.65, "HSE06": -0.64, "PBEsol": -0.75}], "agreement": {"margin": 0.1, "all methods": {"on_each_member's_sign": {"agree": 3, "disagree": 0}, "on_each_pair's_order": {"agree": 3, "disagree": 0}}, "HSE06 against r²SCAN": {"on_each_member's_sign": {"agree": 3, "disagree": 0}, "on_each_pair's_order": {"agree": 3, "disagree": 0}, "mean_difference": -0.0133, "mean_absolute_difference_as_percent_of_the_mean_size": 2.1, "mean_absolute_difference_in_changes_between_members_as_percent_of_their_mean_size": 8.3}, "PBEsol against r²SCAN": {"on_each_member's_sign": {"agree": 3, "disagree": 0}, "on_each_pair's_order": {"agree": 3, "disagree": 0}, "mean_difference": -0.0967, "mean_absolute_difference_as_percent_of_the_mean_size": 10.1, "mean_absolute_difference_in_changes_between_members_as_percent_of_their_mean_size": 5.0}}}, {"quantity": "C 1s binding energy from the clean face's vacuum level, in eV", "methods_and_checks": ["Plane-wave PAW DFT in VASP 6.6.1, as the difference of total energies with and without a core hole, corrected on a surface for the hole's periodic images. Each functional takes the same structure, which r²SCAN+rVV10 in our DFT code relaxed, mostly from a learned potential's proposal. Each element's binding energies are tied to one measured line, so the functionals' agreement on their size shows little, and it's their changes between members that test them. The runs have a frozen core, and on our test molecules r²SCAN's 2p shifts of Al, Si, P and S were on average 6 to 7% larger than all-electron PySCF's, by up to 0.6 eV, and some metals' were off by as large a share or more. A small shift whose initial- and final-state parts nearly cancel can be off by a larger one. A member with unlike atoms of an element gives the sort that its note names. Unless the quantity names an element, that atom can be of another element from one member to the next, as the one that binds comes first. Outside metals each face has its own zero, its vacuum level, so a change of binding energy between faces includes that of their potentials, and spectra wouldn't show it as it stands. Members can differ in their site and coverage, and their own records have the known errors."], "members": [{"member": "CF4", "note": "1s of C in CF4, bonded to 4 F; its own record has a doubt; its sort is unchecked against measurements. Its energy was slow to settle, probably as electrons drifted into a level that the hole pulls down, so every functional's value may include some or all of that transfer.", "HSE06": 301.26, "PBEsol": 300.54}, {"member": "C4F6", "note": "1s of C in C4F6, bonded to 2 F and C, and to O of the surface; its sort is unchecked against measurements", "r²SCAN": 295.48, "HSE06": 295.75, "PBEsol": 295.32}, {"member": "C4F8", "note": "1s of C in C4F8, bonded to 2 F and 2 C; its sort is unchecked against measurements", "r²SCAN": 296.63, "HSE06": 296.89, "PBEsol": 296.44}]}, {"quantity": "shift from the substrate's own line, of a surface atom that the species has changed, in eV", "methods_and_checks": ["Plane-wave PAW DFT in VASP 6.6.1, as the difference of total energies with and without a core hole, corrected on a surface for the hole's periodic images. Each functional takes the same structure, which r²SCAN+rVV10 in our DFT code relaxed, mostly from a learned potential's proposal. Each element's binding energies are tied to one measured line, so the functionals' agreement on their size shows little, and it's their changes between members that test them. The runs have a frozen core, and on our test molecules r²SCAN's 2p shifts of Al, Si, P and S were on average 6 to 7% larger than all-electron PySCF's, by up to 0.6 eV, and some metals' were off by as large a share or more. A small shift whose initial- and final-state parts nearly cancel can be off by a larger one. A member with unlike atoms of an element gives the sort that its note names. Unless the quantity names an element, that atom can be of another element from one member to the next, as the one that binds comes first. Outside metals each face has its own zero, its vacuum level, so a change of binding energy between faces includes that of their potentials, and spectra wouldn't show it as it stands. Members can differ in their site and coverage, and their own records have the known errors."], "members": [{"member": "CF4", "note": "4f7/2 of surface Hf bonded to 6 O, and to F of the species; its sort is unchecked against measurements", "r²SCAN": 0.21, "HSE06": 0.24, "PBEsol": 0.22}, {"member": "C4F6", "note": "4f7/2 of surface Hf bonded to 6 O, and to C of the species; its sort is unchecked against measurements", "r²SCAN": -0.3, "HSE06": -0.29, "PBEsol": -0.29}, {"member": "C4F8", "note": "4f7/2 of surface Hf bonded to 6 O, and to F of the species; its sort is unchecked against measurements", "r²SCAN": 0.19, "HSE06": 0.22, "PBEsol": 0.19}], "agreement": {"margin": 0.1, "all methods": {"on_each_member's_sign": {"agree": 3, "disagree": 0}, "on_each_pair's_order": {"agree": 2, "disagree": 0, "too_close_to_tell": 1}}, "HSE06 against r²SCAN": {"on_each_member's_sign": {"agree": 3, "disagree": 0}, "on_each_pair's_order": {"agree": 2, "disagree": 0, "too_close_to_tell": 1}, "mean_difference": 0.0233, "mean_absolute_difference_as_percent_of_the_mean_size": 10.0, "mean_absolute_difference_in_changes_between_members_as_percent_of_their_mean_size": 3.9}, "PBEsol against r²SCAN": {"on_each_member's_sign": {"agree": 3, "disagree": 0}, "on_each_pair's_order": {"agree": 2, "disagree": 0, "too_close_to_tell": 1}, "mean_difference": 0.00667, "mean_absolute_difference_as_percent_of_the_mean_size": 2.9, "mean_absolute_difference_in_changes_between_members_as_percent_of_their_mean_size": 2.0}}}]}